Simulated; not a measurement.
{"material": "amorphous Hf₅₂Si₃₉Nb₉ oxide", "family": "amorphous high-κ oxides", "design": {"base": "Hf", "second": "Nb", "second_percent": 9, "third": "Si", "third_percent": 39, "fourth": null, "fourth_percent": 0, "nitrogen": 0}, "nominal_atomic_percent": {"Hf": 17.08, "Nb": 2.96, "O": 67.16, "Si": 12.81}, "method": "One cell of this glass, which learned potentials quenched from the melt and DFT then relaxed. One cell's values scatter about the glass's. Springs kept the hot anions from pairing. So fast a quench leaves more disorder than a real glass has, and the composition may really crystallise or unmix. VASP then calculated the cells in r²SCAN+rVV10 at one k-point, without spin. A cell counts as relaxed if no force is over 0.15 eV/Å. A learned potential proposes how the ions follow a strain or a field, and directions in which it slides are pinned. That can leave one cell's modulus a fifth too high. The moduli are Voigt's averages, an upper bound. Neighbours are counted within 1.32 times the cation's usual distance to its three nearest anions, and their means are over the cations. The mean bond length averages each kind of bond's median. The formation energy is from the elements' crystals and molecules, whose runs had their own cutoff and k-meshes, with no correction. The electrons' responses are plain r²SCAN's. The spectrum is of independent electrons on a finer mesh, with the empty bands raised by HSE06's shift. Tauc's line is fitted where α is 30,000 to 200,000 per cm, and no gap is given where it ends well below the cells' lowest transitions. The index is at 633 nm, from ε∞ in a finite field, with that spectrum's dispersion.", "check_against_measurements": {"summary": "Against measurements on dense films and bulk glasses of oxides and oxynitrides, this method's mean error, and its root-mean-square error in a change, were: density 1% low and 5% (45 cases); Young's modulus 18% low and 21% (29 cases); index 1% high and 3% (34 cases); dielectric constant κ 3% low and 37% (76 cases); Tauc gap 13% low and 23% (31 cases, and 1 with no value). Over amorphous materials of all sorts, they were 1% high and 2% for 50 bond lengths, and 1% high and 13% for 53 coordination numbers. No formation energy or thermal conductivity was compared.", "properties": {"density": {"bar": "met", "least_change_taken_as_resolved": "12%"}, "Young's modulus": {"bar": "missed, with an error in a change of 21% (23% among films), against a bar of 11% and 64% for predicting no change", "least_change_taken_as_resolved": "26%"}, "refractive index": {"bar": "missed, with an error in a change of 4.1% among films, against a bar of 3.5% and 19% for predicting no change", "least_change_taken_as_resolved": "7%"}, "dielectric constant κ": {"bar": "missed, with an error in a change of 37% (45% among films), against a bar of 15% and 90% for predicting no change", "least_change_taken_as_resolved": "57%"}, "Tauc gap": {"bar": "missed, with an error in a change of 23%, against a bar of 9% and 39% for predicting no change", "least_change_taken_as_resolved": "26%"}, "mean bond length": {"bar": "missed, with an error in a change of 2.7% among films, against a bar of 2% and 22% for predicting no change", "least_change_taken_as_resolved": "4%"}, "mean coordination number": {"bar": "missed, with an error in a change of 13% (15% among films), against a bar of 10% and 69% for predicting no change", "least_change_taken_as_resolved": "17%"}}}, "atoms_in_the_cell": {"Hf": 17, "Nb": 4, "O": 68, "Si": 12}, "density_g_per_cm3": 5.783, "youngs_modulus_gpa": 95.779, "mean_coordination": 5.212, "mean_bond_length_angstrom": 1.945, "formation_energy_ev_per_atom": -3.309, "bulk_modulus_gpa": 77.05, "shear_modulus_gpa": 37.042, "failures": [], "structure_from_the_learned_potential": {"cubic_cell_side_angstrom": 11.163, "positions_angstrom": {"Hf": [[0.713, 8.621, 9.233], [10.11, 10.019, 4.786], [6.332, 6.956, 6.721], [1.145, 4.288, 2.423], [6.755, 10.07, 6.285], [7.83, 9.14, 9.634], [8.823, 7.987, 2.022], [1.906, 0.672, 3.477], [2.422, 10.884, 10.999], [6.211, 3.146, 10.985], [4.622, 1.019, 5.416], [2.461, 0.313, 7.534], [6.236, 1.15, 8.591], [7.3, 10.63, 2.99], [10.57, 10.364, 1.049], [4.536, 4.237, 7.865], [8.394, 2.187, 5.756]], "Nb": [[10.001, 10.99, 8.072], [10.118, 1.975, 3.186], [9.339, 4.5, 0.718], [1.571, 8.259, 2.869]], "O": [[0.413, 10.338, 10.498], [7.098, 8.747, 2.352], [2.991, 7.668, 1.686], [9.786, 9.207, 8.844], [4.634, 7.416, 10.655], [7.73, 1.917, 9.991], [5.806, 11.123, 4.194], [8.146, 6.542, 6.177], [9.221, 7.29, 3.823], [1.267, 4.277, 4.422], [1.864, 8.0, 7.804], [6.677, 0.253, 1.287], [8.988, 9.319, 0.246], [1.1, 4.051, 9.672], [1.577, 10.598, 1.884], [9.661, 0.343, 6.289], [3.311, 8.733, 4.105], [3.708, 1.822, 3.478], [7.039, 3.409, 5.023], [7.907, 10.863, 8.174], [0.269, 5.087, 0.667], [5.21, 2.724, 1.448], [0.983, 6.425, 3.286], [5.441, 5.284, 6.025], [11.161, 0.578, 4.132], [10.167, 3.797, 2.34], [4.401, 1.009, 7.589], [1.722, 1.972, 8.182], [0.085, 8.416, 1.706], [4.08, 7.609, 6.532], [0.789, 9.297, 4.209], [5.603, 6.031, 8.487], [2.506, 5.969, 10.849], [8.686, 2.742, 7.655], [0.591, 10.429, 7.683], [8.069, 9.867, 4.914], [2.62, 0.506, 5.419], [4.195, 10.576, 0.699], [8.808, 6.216, 0.996], [6.622, 0.983, 6.428], [4.926, 4.183, 3.621], [10.596, 5.886, 5.529], [10.009, 1.045, 1.474], [5.893, 5.078, 10.851], [8.465, 1.134, 3.787], [1.019, 2.266, 2.678], [4.573, 10.117, 6.169], [6.871, 8.622, 7.735], [2.088, 1.684, 10.771], [3.582, 3.407, 9.365], [9.927, 2.936, 4.819], [2.984, 5.506, 7.73], [2.981, 3.98, 1.938], [2.882, 10.51, 9.141], [5.242, 1.343, 10.413], [10.128, 1.304, 9.221], [10.058, 8.444, 6.03], [6.265, 10.338, 10.056], [9.494, 3.868, 10.044], [6.061, 3.151, 8.656], [0.24, 6.728, 9.725], [9.442, 9.907, 2.818], [4.585, 3.041, 6.002], [5.937, 8.31, 5.191], [1.959, 6.609, 5.609], [7.832, 3.526, 0.99], [2.21, 8.59, 10.646], [7.175, 7.362, 10.132]], "Si": [[9.472, 7.059, 5.412], [4.329, 8.72, 5.31], [0.869, 5.76, 4.84], [3.135, 7.407, 0.092], [5.58, 11.153, 0.15], [5.564, 4.0, 5.069], [5.83, 6.476, 10.084], [9.027, 2.545, 9.223], [2.11, 2.774, 9.557], [2.678, 6.887, 7.014], [4.202, 3.153, 2.583], [1.022, 5.487, 10.412]]}}, "structure_relaxed_by_dft": {"cubic_cell_side_angstrom": 11.153, "positions_angstrom": {"Hf": [[0.711, 8.622, 9.219], [10.088, 10.001, 4.774], [6.313, 6.958, 6.72], [1.13, 4.283, 2.43], [6.759, 10.057, 6.287], [7.833, 9.127, 9.62], [8.818, 7.977, 2.005], [1.91, 0.638, 3.492], [2.416, 10.873, 10.984], [6.198, 3.138, 10.971], [4.629, 1.017, 5.412], [2.463, 0.315, 7.525], [6.238, 1.156, 8.579], [7.301, 10.618, 2.982], [10.555, 10.368, 1.045], [4.538, 4.227, 7.857], [8.385, 2.155, 5.74]], "Nb": [[9.993, 10.992, 8.064], [10.133, 1.965, 3.19], [9.329, 4.486, 0.725], [1.548, 8.249, 2.839]], "O": [[0.409, 10.335, 10.48], [7.093, 8.742, 2.341], [2.992, 7.658, 1.691], [9.783, 9.205, 8.833], [4.633, 7.42, 10.642], [7.72, 1.908, 9.992], [5.807, 11.104, 4.199], [8.127, 6.543, 6.164], [9.24, 7.331, 3.829], [1.28, 4.265, 4.435], [1.879, 8.008, 7.795], [6.671, 0.271, 1.285], [8.982, 9.311, 0.244], [1.095, 4.054, 9.654], [1.551, 10.58, 1.872], [9.642, 0.342, 6.276], [3.307, 8.776, 4.097], [3.698, 1.808, 3.473], [7.022, 3.377, 5.005], [7.911, 10.857, 8.164], [0.268, 5.086, 0.668], [5.194, 2.707, 1.443], [0.964, 6.408, 3.278], [5.45, 5.281, 6.015], [0.005, 0.554, 4.148], [10.168, 3.784, 2.339], [4.398, 1.025, 7.587], [1.723, 1.983, 8.159], [0.056, 8.386, 1.686], [4.089, 7.61, 6.517], [0.784, 9.277, 4.191], [5.601, 6.027, 8.483], [2.506, 5.969, 10.833], [8.659, 2.706, 7.65], [0.595, 10.429, 7.667], [8.059, 9.849, 4.903], [2.619, 0.501, 5.425], [4.19, 10.556, 0.698], [8.796, 6.202, 1.003], [6.617, 0.979, 6.424], [4.908, 4.177, 3.613], [10.589, 5.888, 5.533], [9.97, 1.056, 1.473], [5.89, 5.076, 10.855], [8.478, 1.102, 3.809], [1.018, 2.244, 2.708], [4.577, 10.12, 6.184], [6.88, 8.614, 7.734], [2.07, 1.685, 10.761], [3.586, 3.407, 9.367], [9.916, 2.934, 4.812], [2.995, 5.505, 7.713], [2.958, 3.963, 1.93], [2.887, 10.499, 9.132], [5.225, 1.337, 10.391], [10.127, 1.307, 9.234], [10.049, 8.451, 6.051], [6.278, 10.337, 10.044], [9.479, 3.87, 10.036], [6.063, 3.164, 8.671], [0.241, 6.731, 9.707], [9.432, 9.907, 2.8], [4.586, 3.036, 5.999], [5.94, 8.318, 5.188], [1.964, 6.617, 5.592], [7.82, 3.517, 0.999], [2.202, 8.589, 10.639], [7.177, 7.356, 10.132]], "Si": [[9.464, 7.063, 5.419], [4.331, 8.734, 5.298], [0.871, 5.75, 4.842], [3.135, 7.406, 0.091], [5.574, 11.144, 0.148], [5.557, 3.999, 5.057], [5.827, 6.471, 10.079], [9.016, 2.539, 9.222], [2.105, 2.777, 9.544], [2.682, 6.89, 7.001], [4.185, 3.143, 2.576], [1.018, 5.487, 10.401]]}}, "run_times": ["melt and quench on the learned potential PET-MAD-S 1.6 (with VASP's single points, to correct its pressure), 6 runs (97 to 101 atoms): 4,630 to 7,838 s each on 4 vCPUs (AMD EPYC, Intel Xeon).", "r²SCAN+rVV10 relaxation in VASP, 6 runs (97 to 101 atoms): 408 to 1,098 s each on 16 vCPUs (AMD EPYC, Intel Xeon).", "r²SCAN response to a field in VASP, 4 runs (97 to 101 atoms): 1,127 to 2,986 s each on 16 vCPUs (AMD EPYC, Intel Xeon).", "r²SCAN response to a field in VASP (again, by damped steps, as the Born charges had missed their sum rule), 2 runs (97 to 98 atoms): 3,196 to 4,072 s each on 16 vCPUs (AMD EPYC).", "r²SCAN+rVV10 force constants in VASP, 4 runs (97 to 101 atoms): 664 to 1,348 s each on 16 vCPUs (AMD EPYC).", "r²SCAN+rVV10 elastic constants in VASP, 6 runs (97 to 101 atoms): 755 to 2,467 s each on 16 vCPUs (AMD EPYC, Intel Xeon).", "HSE06 levels in VASP, 4 runs (97 to 101 atoms): 130 to 296 s each on 16 vCPUs (AMD EPYC, Intel Xeon).", "r²SCAN optical spectrum in VASP, 4 runs (97 to 101 atoms): 634 to 1,210 s each on 16 vCPUs (AMD EPYC, Intel Xeon)."]}